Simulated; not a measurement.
{"formula": "RbSbH2Br8", "space_group": "P-1", "property": "electric field gradients and quadrupole couplings", "method": {"name": "r²SCAN+rVV10", "program": "dft", "known_error": "In our tests on 74 crystals, 83 quadrupole couplings of various elements lay typically 10% from the measured ones, and within 25% four times in five, though small ones can be far off."}, "notes": ["The gradients are for atoms at rest. Vzz is the tensor's principal value of largest size. A coupling is the size of eQVzz/h, for the isotope's tabulated quadrupole moment Q (Stone, IAEA, INDC(NDS)-0833, 2021). A site's number counts its element's sites in the structure's order.", "Spin–orbit coupling is left out, which can move the gradients at and beside Sb. In our tests it moved some heavy elements' by next to nothing, and Bi's in Bi₂Se₃ by over half.", "Our tests had no ²H.", "The remaining notes are on the crystal's structure and ground state.", "The gap of a halide in r²SCAN+rVV10 is typically 25 to 35% too narrow, by our tests."], "caution": "The crystal's structure or ground state is in some doubt; see the notes after the results.", "structure": {"cell": {"a": 6.52, "b": 6.586, "c": 9.385, "alpha": 76.48, "beta": 79.02, "gamma": 77.83}, "sites": [["Rb", "1a", 0, 0, 0], ["Sb", "1b", 0, 0, 0.5], ["H", "2i", 0.4541, 0.7169, 0.2709], ["Br", "2i", 0.1641, 0.221, 0.2538], ["Br", "2i", 0.0904, 0.2516, 0.6418], ["Br", "2i", 0.3616, 0.7591, 0.5237], ["Br", "2i", 0.5156, 0.6945, 0.1177]], "relaxed_in": "r²SCAN+rVV10", "starting_structure": "a calculated one from the Alexandria database"}, "values": {"sites": {"Rb": {"Vzz_1e21_V_per_m2": -4.36, "asymmetry": 0.68, "isotope": "87Rb", "quadrupole_coupling_size_MHz": 14.1, "highest_NQR_line_MHz": 7.56}, "Sb": {"Vzz_1e21_V_per_m2": 2.72, "asymmetry": 0.52, "isotope": "121Sb", "quadrupole_coupling_size_MHz": 35.7, "highest_NQR_line_MHz": 10.2}, "H": {"Vzz_1e21_V_per_m2": 1.63, "asymmetry": 0.02, "isotope": "2H", "quadrupole_coupling_size_MHz": 0.113, "highest_NQR_line_MHz": 0.085}, "Br1": {"Vzz_1e21_V_per_m2": 51.8, "asymmetry": 0.05, "Vzz_axis": "towards a neighbouring Sb", "isotope": "79Br", "quadrupole_coupling_size_MHz": 387, "highest_NQR_line_MHz": 193}, "Br2": {"Vzz_1e21_V_per_m2": 54.4, "asymmetry": 0.08, "Vzz_axis": "towards a neighbouring Sb", "isotope": "79Br", "quadrupole_coupling_size_MHz": 406, "highest_NQR_line_MHz": 203}, "Br3": {"Vzz_1e21_V_per_m2": 54.5, "asymmetry": 0.22, "Vzz_axis": "towards a neighbouring Sb", "isotope": "79Br", "quadrupole_coupling_size_MHz": 407, "highest_NQR_line_MHz": 205}, "Br4": {"Vzz_1e21_V_per_m2": 60.5, "asymmetry": 0.09, "Vzz_axis": "towards a neighbouring H", "isotope": "79Br", "quadrupole_coupling_size_MHz": 451, "highest_NQR_line_MHz": 226}}}, "ground_state": {"method": "r²SCAN+rVV10", "program": "dft", "energy_above_hull_meV_per_atom": 35, "magnetic_order": "none"}, "notes_on_the_results": {"notes": ["By Löwdin's projections, Br2's p orbital along the axis of Vzz holds 1.45 electrons, and the two across it 1.95 each on average; Br3's p orbital along the axis of Vzz holds 1.44 electrons, and the two across it 1.92 each on average; Br4's p orbital along the axis of Vzz holds 1.34 electrons, and the two across it 1.97 each on average. These counts move charge from anions to cations, so they compare only between sites with like neighbours, and to about 0.03 electron. In our tests such counts followed large changes of a gradient, but not always those of about 10%.", "The remaining notes are on the crystal's structure and ground state.", "The crystal's relaxation moved far from the starting structure."]}, "run_times": {"this_property": ["r²SCAN+rVV10 single point with electric field gradients (12 atoms, 120 k-points): 16 s on 16 vCPUs (Intel Xeon).", "r²SCAN+rVV10 single point (12 atoms, 120 k-points): 10 s on 16 vCPUs (Intel Xeon).", "Together these used 6.9 vCPU-minutes."]}}